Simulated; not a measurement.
{"formula": "ScMgRhAu", "space_group": "F-43m", "property": "Mössbauer parameters", "of": {"nucleus": "197Au"}, "method": {"name": "r²SCAN", "program": "dft", "known_error": "In our tests on ten salts, and no alloy, its splittings missed the measured ones by 0.4 mm/s on average, and by as much where they were small."}, "notes": ["The parameters are for atoms at rest. They are calculated with harder PAW data than usual. Velocities are for the γ ray of 77.3 keV.", "The line was fitted to shifts from −1.47 to +2.45 mm/s, so one outside that range may be further off.", "The values leave out spin–orbit coupling."], "values": {"sites": {"Au": {"isomer_shift_mm_per_s": null, "quadrupole_splitting_mm_per_s": 0}}}, "structure": {"cell": {"a": 6.474}, "sites": [["Sc", "4a", 0, 0, 0], ["Mg", "4b", 0.5, 0.5, 0.5], ["Rh", "4c", 0.25, 0.25, 0.25], ["Au", "4d", 0.75, 0.75, 0.75]], "relaxed_in": "r²SCAN", "starting_structure": "a calculated one from the Alexandria database"}, "ground_state": {"method": "r²SCAN", "program": "dft", "energy_above_hull_meV_per_atom": 92, "magnetic_order": "none"}, "notes_on_the_results": {"notes": ["At Au the isomer shift comes out as +5.05 mm/s.", "By Löwdin's projections, Au's d orbitals hold 9.65 electrons. These counts move charge from anions to cations, so they compare only between sites with like neighbours, and to about 0.03 electron.", "The isomer shift is against a source in Pt, from the density at the nucleus by a straight line that is fitted to the measured shifts of 12 sites. It misses those by nearly a fifth of their range, so the shift isn't given as a value."]}, "run_times": {"this_property": ["r²SCAN single point with electric field gradients, 2 runs (4 atoms, 800 eV cutoff): 42 s (25×25×25 k-mesh) and 43 s (18×18×18 k-mesh) on 4 vCPUs.", "r²SCAN single point (4 atoms, 15×15×15 k-mesh): 19 s on 4 vCPUs (Intel Xeon).", "Together these used 6.9 vCPU-minutes."]}}